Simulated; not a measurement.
{"material": "amorphous As₃₁Te₆₉", "family": "selector and phase-change alloys", "design": {"base": "Te", "second": "As", "second_percent": 31, "third": null, "third_percent": 0, "fourth": null, "fourth_percent": 0}, "nominal_atomic_percent": {"As": 31.0, "Te": 69.0}, "method": "One cell of this glass, which learned potentials quenched from the melt and DFT then relaxed. One cell's values scatter about the glass's. The melts were cooled under a load, which was chosen to bring six trial glasses near their measured densities. So fast a quench leaves more disorder than a real glass has, and the composition may really crystallise or unmix. VASP then calculated the cells in r²SCAN+rVV10 at one k-point, without spin. A cell counts as relaxed if no force is over 0.15 eV/Å. A learned potential proposes how the ions follow a strain or a field, and directions in which it slides are pinned. That can leave one cell's modulus a fifth too high. The moduli are Voigt's averages, an upper bound. Neighbours are counted within 0.4 Å of the sum of their covalent radii but not across four-membered rings, and their means are over the atoms. The mean bond length averages each kind of bond's median. The formation energy is from the elements' crystals and molecules, whose runs had their own cutoff and k-meshes, with no correction. The electrons' responses are plain r²SCAN's. The spectrum is of independent electrons on a finer mesh, with the empty bands raised by HSE06's shift. Tauc's line is fitted where α is 100,000 to 400,000 per cm. The index is at 1550 nm, from that spectrum alone. The index leaves out the defects' absorption, below the Tauc gap or under 0.25 eV in r²SCAN. A nearly gapless cell's index can be a fifth from the others'.", "check_against_measurements": {"summary": "Against measurements on chalcogenide films and glasses, this method's mean error, and its root-mean-square error in a change, were: density 3% low and 4% (32 cases, and 1 with no value); Young's modulus 14% low and 20% (32 cases); index 7% high and 11% (18 cases); dielectric constant κ 4% high and 24% (8 cases, and 2 with no value); Tauc gap 22% low and 29% (27 cases). Over amorphous materials of all sorts, they were 1% high and 2% for 50 bond lengths, and 1% high and 13% for 53 coordination numbers. Between like materials the Tauc gap did no better than predicting no change. There were too few cases to judge dielectric constant κ. No formation energy or thermal conductivity was compared.", "properties": {"density": {"bar": "met", "least_change_taken_as_resolved": "10%"}, "Young's modulus": {"bar": "missed, with an error in a change of 20%, against a bar of 13% and 44% for predicting no change", "least_change_taken_as_resolved": "22%"}, "refractive index": {"bar": "missed, with an error in a change of 11%, against a bar of 3.5% and 22% for predicting no change", "least_change_taken_as_resolved": "13%"}, "mean bond length": {"bar": "missed, with an error in a change of 2.7% among films, against a bar of 2% and 22% for predicting no change", "least_change_taken_as_resolved": "4%"}, "mean coordination number": {"bar": "missed, with an error in a change of 13% (15% among films), against a bar of 10% and 69% for predicting no change", "least_change_taken_as_resolved": "17%"}}, "failed": {"Tauc gap, between like materials": "an error in a change of 29%, against a bar of 9% and 24% for predicting no change"}}, "atoms_in_the_cell": {"As": 30, "Te": 67}, "density_g_per_cm3": 5.527, "youngs_modulus_gpa": 21.0, "mean_coordination": 2.515, "mean_bond_length_angstrom": 2.721, "formation_energy_ev_per_atom": 0.117, "refractive_index": 4.801, "tauc_gap_ev": 0.649, "bulk_modulus_gpa": 16.15, "shear_modulus_gpa": 8.182, "hse06_gap_between_levels_at_gamma_ev": 0.382, "failures": ["It gave no response to a field. Its gap in r²SCAN is under 0.25 eV, which is too narrow for a finite field."], "structure_from_the_learned_potential": {"cubic_cell_side_angstrom": 14.665, "positions_angstrom": {"As": [[1.227, 10.816, 4.913], [6.723, 0.185, 9.896], [3.867, 1.173, 14.461], [14.639, 3.775, 8.361], [1.55, 11.033, 12.409], [10.733, 5.685, 14.122], [4.631, 0.412, 11.191], [9.766, 12.67, 10.819], [0.994, 2.353, 1.353], [12.843, 12.51, 6.112], [12.979, 5.954, 13.054], [12.84, 8.445, 12.964], [1.345, 4.045, 14.271], [5.067, 3.77, 4.385], [4.94, 1.515, 1.998], [10.754, 10.869, 14.099], [14.063, 5.507, 5.132], [5.54, 12.902, 4.038], [0.279, 13.122, 4.871], [7.295, 12.766, 11.129], [4.484, 4.282, 6.735], [8.32, 4.244, 6.319], [9.405, 13.033, 4.552], [13.163, 8.873, 4.119], [3.323, 9.586, 13.381], [14.647, 0.378, 0.202], [11.277, 11.406, 4.514], [11.303, 8.509, 11.014], [5.574, 2.01, 12.866], [1.204, 5.252, 6.802]], "Te": [[6.663, 10.608, 0.023], [4.997, 6.846, 6.939], [1.203, 14.272, 7.075], [11.912, 8.316, 1.779], [14.117, 10.286, 6.84], [10.34, 4.785, 7.946], [9.003, 10.985, 1.444], [9.428, 7.818, 2.961], [7.201, 13.711, 13.605], [6.348, 7.934, 11.245], [8.486, 6.544, 9.483], [0.052, 9.701, 1.347], [0.16, 9.01, 11.216], [4.581, 4.345, 12.14], [10.971, 0.13, 1.784], [10.632, 13.359, 13.215], [9.159, 2.169, 4.947], [14.449, 5.966, 0.592], [9.7, 14.038, 6.961], [13.016, 2.521, 12.856], [12.076, 7.203, 5.906], [5.744, 8.234, 1.153], [13.534, 3.465, 2.395], [2.035, 11.327, 8.78], [7.502, 11.195, 4.615], [6.531, 3.097, 7.892], [13.523, 5.773, 9.667], [0.669, 1.991, 5.655], [6.048, 9.751, 8.719], [10.481, 5.471, 4.009], [14.206, 13.368, 11.137], [9.273, 9.626, 12.315], [10.895, 3.073, 14.545], [1.674, 13.366, 1.456], [2.976, 9.177, 1.277], [3.037, 0.249, 3.353], [12.793, 0.018, 9.194], [14.313, 11.648, 14.114], [2.753, 4.573, 3.451], [7.018, 6.139, 13.445], [3.402, 10.752, 6.366], [12.793, 2.889, 6.645], [1.2, 0.501, 12.524], [12.191, 12.325, 2.154], [2.184, 3.601, 10.817], [12.65, 10.551, 9.995], [2.439, 7.216, 12.516], [0.766, 7.49, 3.966], [11.763, 3.612, 10.534], [10.099, 9.974, 7.555], [3.647, 4.761, 0.75], [4.39, 13.267, 14.233], [5.242, 13.629, 8.02], [8.041, 8.064, 7.024], [1.059, 7.435, 8.217], [6.002, 0.289, 5.669], [10.236, 0.556, 10.209], [3.62, 7.321, 9.941], [9.187, 4.947, 12.046], [8.69, 3.525, 2.547], [12.968, 0.98, 3.566], [6.585, 5.683, 3.416], [5.026, 7.949, 4.277], [3.418, 1.728, 9.243], [8.04, 11.891, 8.054], [6.903, 14.438, 2.329], [4.388, 11.45, 10.374]]}}, "structure_relaxed_by_dft": {"cubic_cell_side_angstrom": 14.803, "positions_angstrom": {"As": [[0.996, 10.826, 5.209], [6.786, 0.142, 10.025], [4.112, 1.34, 14.577], [14.706, 3.731, 8.372], [1.404, 10.91, 12.393], [10.719, 5.595, 14.239], [4.715, 0.534, 11.316], [9.892, 12.751, 10.876], [1.044, 2.543, 1.551], [12.784, 12.543, 6.34], [12.99, 5.97, 13.242], [12.819, 8.481, 13.157], [1.327, 4.102, 14.422], [5.04, 3.9, 4.339], [5.31, 1.629, 1.985], [10.798, 10.893, 14.346], [14.183, 5.541, 5.083], [5.549, 13.138, 4.224], [14.785, 13.131, 4.957], [7.442, 12.911, 11.334], [4.488, 4.342, 6.766], [8.492, 4.212, 6.286], [9.445, 13.183, 4.676], [13.218, 8.957, 4.285], [3.195, 9.417, 13.332], [0.149, 0.468, 0.478], [11.237, 11.434, 4.696], [11.221, 8.676, 11.228], [5.72, 2.203, 12.888], [1.195, 5.184, 6.783]], "Te": [[6.614, 10.786, 0.232], [4.928, 6.921, 6.934], [1.121, 14.416, 6.944], [12.062, 8.405, 1.913], [14.106, 10.397, 7.233], [10.438, 4.57, 8.023], [9.069, 11.148, 1.534], [9.566, 7.808, 3.041], [7.776, 13.892, 13.771], [6.439, 7.957, 11.031], [8.623, 6.649, 9.433], [0.106, 9.955, 1.433], [14.722, 8.913, 11.279], [4.705, 4.46, 12.061], [10.961, 0.057, 1.956], [10.751, 13.376, 13.395], [9.326, 2.102, 4.92], [14.525, 6.014, 0.622], [9.75, 14.225, 7.074], [13.228, 2.546, 13.116], [12.176, 7.138, 5.969], [5.821, 8.298, 1.097], [13.583, 3.537, 2.4], [2.016, 11.472, 9.046], [7.466, 11.413, 4.801], [6.597, 3.182, 7.863], [13.734, 5.744, 9.776], [0.631, 2.01, 5.613], [6.151, 9.855, 8.78], [10.588, 5.408, 3.972], [14.6, 13.863, 11.274], [9.198, 9.632, 12.642], [10.981, 2.994, 14.684], [1.973, 13.716, 1.642], [2.855, 9.22, 1.118], [3.273, 0.611, 3.391], [12.95, 0.021, 9.286], [14.614, 11.838, 14.218], [2.844, 4.931, 3.334], [7.025, 5.97, 13.314], [3.234, 10.903, 6.577], [12.864, 3.025, 6.557], [1.47, 0.64, 12.946], [12.1, 12.327, 2.221], [2.182, 3.463, 10.779], [12.611, 10.807, 10.438], [2.159, 7.17, 12.389], [0.736, 7.683, 4.102], [12.025, 3.569, 10.761], [10.237, 9.88, 7.534], [3.68, 4.854, 0.618], [4.772, 13.715, 13.758], [5.335, 13.677, 8.174], [8.074, 8.073, 7.005], [1.009, 7.412, 8.138], [5.958, 0.399, 5.891], [10.456, 0.522, 10.415], [3.527, 7.192, 9.579], [9.352, 4.949, 12.016], [8.719, 3.502, 2.578], [13.164, 0.921, 3.469], [6.732, 5.786, 3.552], [5.222, 8.217, 3.917], [3.455, 1.746, 9.133], [8.414, 11.979, 8.257], [6.923, 14.382, 2.298], [4.473, 11.514, 10.481]]}}, "run_times": ["melt and quench on a learned NEP in LAMMPS, and an anneal on PET-MAD-S 1.6, 6 runs (97 to 103 atoms): 899 to 994 s each on 4 vCPUs (AMD EPYC).", "r²SCAN+rVV10 relaxation in VASP, 6 runs (97 to 103 atoms): 755 to 2,173 s each on 16 vCPUs (AMD EPYC, Intel Xeon).", "a step, with no result, 4 runs: 63 to 133 s each on 16 vCPUs (AMD EPYC, Intel Xeon).", "r²SCAN+rVV10 elastic constants in VASP, 6 runs (97 to 103 atoms): 887 to 1,530 s each on 16 vCPUs (AMD EPYC, Intel Xeon).", "HSE06 levels in VASP, 4 runs (97 to 103 atoms): 192 to 306 s each on 16 vCPUs (AMD EPYC, Intel Xeon).", "r²SCAN optical spectrum in VASP, 4 runs (97 to 103 atoms): 435 to 1,107 s each on 16 vCPUs (AMD EPYC, Intel Xeon)."]}